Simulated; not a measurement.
{"formula": "LaSi2", "space_group": "I4_1/amd", "property": "relaxed structure and ground state", "method": {"name": "MS2", "program": "VASP 6.6.1", "in_general": "The crystal is relaxed with density functional theory in VASP, a plane-wave PAW code, using MS2, a meta-GGA functional, with spin. DFT starts from a learned potential's guess (PET-MAD or PET-OMat) where that lies near the starting structure, and from the starting structure too where the guess goes far. A few collinear magnetic orders are tried wherever a moment survives, and the relaxation keeps the starting symmetry unless such an order lowers it. All this is at 0 K, for perfectly ordered crystals, without zero-point energy, spin–orbit coupling, a Hubbard U or long-range dispersion forces. VASP gives the energies, forces and stresses, and our own optimiser moves the atoms and the cell, with the stress corrected for the finite cutoff. In our tests, runs on one structure settled in states up to 0.17 eV per atom apart, and volumes were up to 8% too small."}, "values": {"volume_Å3_per_atom": 21.26, "density_g_per_cm3": 5.08, "formation_energy_eV_per_atom": -0.578, "band_gap_eV": 0.0, "magnetic_order": "none"}, "structure": {"origin_choice": 2, "cell": {"a": 4.338, "c": 13.554}, "sites": [["La", "4a", 0, 0.75, 0.125], ["Si", "8e", 0, 0.25, 0.2897]], "relaxed_in": "MS2", "starting_structure": "a calculated one from the Materials Project", "before_relaxation": {"space_group": "I4_1/amd", "origin_choice": 2, "cell": {"a": 4.388, "c": 13.61}, "sites": [["La", "4a", 0, 0.75, 0.125], ["Si", "8e", 0, 0.25, 0.2892]]}}, "notes_on_the_results": {"notes": ["Relaxed LaSi₂: space group I4_1/amd, 6 atoms in the primitive cell, 21.26 Å³ per atom, 5.08 g/cm³", "Neighbours: La has 12 Si (4 at 3.11 and 8 at 3.28 Å) and 4 La at 4.02 Å. Si has 3 Si (1 at 2.31 and 2 at 2.42 Å) and 6 La (2 at 3.11 and 4 at 3.28 Å).", "Formation energy: −0.578 eV per atom, from double hcp La (space group P6_3/mmc) and Si (space group Fd-3m).", "Magnetism: no moments. No lower state came from starting with parallel spins.", "Band gap (MS2): none, so it is a metal. The density of states at the Fermi level, averaged over about 0.1 eV, is 0.43 per eV per atom."]}, "run_times": {"this_calculation": ["VASP, MS2 single point, 4 runs (6 atoms): from 28 s (200 k-points, light settings) to 80 s (400 k-points) on 4 vCPUs (AMD EPYC), summing to 3.8 min.", "The learned potential PET-OMat, finite-difference Hessian to precondition DFT's relaxation, 2 runs (6 atoms): 9 s each on 4 vCPUs (AMD EPYC).", "VASP, MS2 relaxation, 2 runs (6 atoms): 3.2 min (400 k-points, 4 steps) and 4.8 min (147 k-points, 9 steps) on 4 vCPUs.", "VASP, MS2 single point with band energies (6 atoms, 400 k-points, bands at 99 k-points): 3.3 min on 4 vCPUs (Intel Xeon).", "Together these used 61 vCPU-minutes."]}}